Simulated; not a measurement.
{"title": "Dissociative adsorption, on bare Ti(0001): N₂H₄ dissociates at a bond to H", "sort": "dissociative adsorption", "process": "Steps of this sort occur in chemical vapour and atomic layer deposition. These molecules and this surface are one of many combinations that were calculated for comparison, and need not be a working process.", "equation": "N₂H₄ → NHNH₂* + H*", "notation": "A star marks what is bound to the surface.", "surface": "bare Ti(0001)", "molecules": ["N₂H₄, hydrazine"], "series": [{"series": "on several surfaces: N₂H₄ dissociates at a bond to H", "what_changes": "the surface", "here": "bare Ti(0001)"}, {"series": "on bare Ti(0001): HY dissociates at a bond to H", "what_changes": "the molecule HY", "here": "N₂H₄"}], "method": {"slab": "The slab was cut from the bulk crystal, with 4 atomic layers. The lowest 2 are held at the bulk's places. The cell has r²SCAN+rVV10's own lattice constants. For this record DFT relaxed all but the 32 held atoms of the slab's 64 (Ti₆₄), in a periodic cell of 11.71 by 11.71 Å at 120° (1.19 nm²) that is 25 Å high.", "dft": "Plane-wave PAW DFT in our DFT code, with a cutoff of 510 eV (around which the plane waves fade out), a 3×3 mesh of k-points centred on Γ, Gaussian smearing of 0.2 eV and a dipole correction. Each gas is one molecule in a box, at the same cutoff. Structures were converged on r²SCAN+rVV10's own forces, to 0.03 eV/Å unless a doubt says otherwise, by our optimiser, in which a learned potential only chooses the next point. Each energy is then a single point with a search for lower electronic states, magnetic ones included. That search keeps the metal's magnetic order.", "search": "Paths were searched with the potential PET-MAD (PET-MAD-S 1.6, learned from r²SCAN without spin), with D3(BJ) added. From 2 choices of reacting atoms it relaxed 224 poses with the bonds half made, tried to climb from 32 of them to saddles, and drove the bonds from 20 other starts, and found 43 paths, repeats included. The choices were of these sorts: over one Ti atom; with the molecule's H brought to a Ti atom bonded to nine Ti, and its N to a Ti atom bonded to nine Ti. A second learned potential made 169 further searches for saddles and relaxed 200 poses of the adsorbed gas. The path that is given began as the second potential's proposal. 10 of the lowest paths were then tried in DFT. The record gives one that runs downhill from the gas if there is one, and otherwise the lowest, preferring those without side reactions. Each saddle has a negative curvature in DFT, and was followed down on both sides. A lower path, or another reaction altogether, may exist. Any barrier between the gas and the path's start wasn't searched for in DFT.", "zero_point_terms": "They are harmonic, from the vibrations of 8 atoms at and around the reacting bonds, with all the others held. Each is for r²SCAN+rVV10's own states, and needn't suit a method whose value is between others."}, "known_errors": ["This sort of step missed our check against measurements. Against 10 barriers from the gas to the dissociation of H₂, CH₄ and NH₃ on elemental metals, derived from experiments, r²SCAN+rVV10 was off by 0.34 eV on average (55% of their mean size), and too low in 9. Of 24 differences over 0.3 eV between those cases, r²SCAN+rVV10 had the right sign in 24, and was off by 0.26 eV (35%) on average. Most of the references are for a rigid face, where ours relaxes. That of H₂ on Ru is on the way in from the gas, where ours is a later saddle. No precursor was checked.", "In 97 random steps of this kind, searched with one potential, a second search with twice the tries found a path more than 0.1 eV lower, or one with no barrier, in 16, where barriers averaged 0.9 eV. Three slower ones hadn't ended, and neither search can find a mechanism that wasn't among its routes.", "On our structures, mostly of non-metals, VASP's single points repeated 133 of r²SCAN+rVV10's barriers to 0.008 eV on average (1% of their mean size), and 159 reaction energies to 0.012 eV (1%). A finer k-mesh moved such values by under 0.01 eV on average (under 1%), and by 0.17 eV at most.", "Energies are electronic ones, extrapolated to no smearing, with no zero-point, thermal or entropy terms and no spin–orbit coupling. They hold for this slab and coverage, and the slab's size wasn't varied for this case."], "doubts": ["Some of these results are doubtful; see the notes after them."], "reacting_bonds": {"site_and_mechanism": "with the molecule's H brought to a Ti atom bonded to nine Ti, and its N to a Ti atom bonded to nine Ti", "bonds_to_break": ["H67–N65"], "pairs_that_the_search_drew_together": ["H67–Ti57", "N65–Ti58"]}, "outcome": "One saddle was found on the path.", "values": [{"quantity": "barrier", "definition": "The energy of the saddle less that of the adsorbed complex. The path itself starts 0.08 eV above the latter, and no barrier between those two was calculated.", "eV": {"r²SCAN+rVV10": 0.19, "rev-vdW-DF2": 0.15, "RPBE": 0.31}, "agreement": "The slab's 2 methods with dispersion span 0.04 eV, or 21% of r²SCAN+rVV10's value.", "zero_point_term_to_add_eV": {"r²SCAN+rVV10": -0.17}}, {"quantity": "saddle's energy from the gas", "definition": "The energy of the saddle less that of the reactants apart. It's negative where the saddle lies below the gas's level.", "eV": {"r²SCAN+rVV10": -1.22, "rev-vdW-DF2": -1.49, "RPBE": -0.48}, "zero_point_term_to_add_eV": {"r²SCAN+rVV10": -0.11}}, {"quantity": "reverse barrier", "definition": "The energy of the saddle less that of the path's end.", "eV": {"r²SCAN+rVV10": 2.54, "rev-vdW-DF2": 2.32, "RPBE": 2.31}, "agreement": "The slab's 2 methods with dispersion span 0.22 eV, or 9% of r²SCAN+rVV10's value.", "zero_point_term_to_add_eV": {"r²SCAN+rVV10": -0.01}}, {"quantity": "adsorption energy", "definition": "The energy of the adsorbed complex less that of the reactants apart. It's negative where the gas binds, before it reacts. Only places near the reacting sites were searched.", "eV": {"r²SCAN+rVV10": -1.41, "rev-vdW-DF2": -1.64, "RPBE": -0.79}, "zero_point_term_to_add_eV": {"r²SCAN+rVV10": 0.06}}, {"quantity": "reaction energy", "definition": "The energy of the path's end less that of the reactants apart. It's negative where the step releases energy. The product is the minimum in which this path ends, and may not be the lowest.", "eV": {"r²SCAN+rVV10": -3.76, "rev-vdW-DF2": -3.81, "RPBE": -2.79}, "zero_point_term_to_add_eV": {"r²SCAN+rVV10": -0.1}}], "rate_constants": {"about": "log₁₀ of rates in s⁻¹ over one saddle at one site, by harmonic transition-state theory. Each takes its method's energies, and r²SCAN+rVV10's quantum vibrations of the atoms that the zero-point terms cover, with those under 50 cm⁻¹ raised to that. The spread is that of the methods with dispersion. It isn't the whole error, since tunnelling, other paths, anharmonic motion and the other atoms' entropy are left out. None is given where a barrier is too low for the theory, or from a molecule that the method binds by under 3kT. They haven't been checked against measurements, and aren't rates of growth or etching.", "tables": [{"of": "Backwards from the path's end over the saddle.", "rates": [{"celsius": 100, "log10_per_second": {"r²SCAN+rVV10": -21.3, "rev-vdW-DF2": -18.3, "RPBE": -18.1}, "spread_in_decades": 3.0}, {"celsius": 200, "log10_per_second": {"r²SCAN+rVV10": -14.0, "rev-vdW-DF2": -11.6, "RPBE": -11.5}, "spread_in_decades": 2.4}, {"celsius": 300, "log10_per_second": {"r²SCAN+rVV10": -9.2, "rev-vdW-DF2": -7.3, "RPBE": -7.2}, "spread_in_decades": 1.9}, {"celsius": 400, "log10_per_second": {"r²SCAN+rVV10": -5.9, "rev-vdW-DF2": -4.2, "RPBE": -4.1}, "spread_in_decades": 1.7}]}]}, "notes": ["A separate search over sites and conformers found no product of this equation alone that lies more than 0.05 eV below this path's.", "In the potential, 3 of the 43 paths that were found reached the product with no saddle.", "rev-vdW-DF2's values are less sure, since the program warned of the surface before the step, the saddle, the path's end and the adsorbed complex (unconfirmed state).", "In rev-vdW-DF2 the atoms' moments differ much from r²SCAN+rVV10's in the surface before the step, the saddle, the path's end and the adsorbed complex.", "In RPBE the atoms' moments differ much from r²SCAN+rVV10's in the surface before the step, the saddle, the path's end and the adsorbed complex."], "states": {"about": "All of these are r²SCAN+rVV10's, unless a key names another method. An atom's number is its place in the cell, and a bonded neighbour is any atom within about 1.3 times the sum of the covalent radii, which at a saddle can be a mere contact. Energies count from the surface before the step, with any arriving gas far away. An imaginary wavenumber is from DFT's curvature along a direction that the optimiser's model gave, so its size is a lower limit. Stiff vibrations are the harmonic ones above 1300 cm⁻¹, of the atoms around the reacting bonds alone. Bader's charges are left out where their basins were doubtful, and on a slab with covalent bonds between like atoms, where their signs can mislead. Löwdin's are on another scale, and are too positive by the electrons that their orbitals miss, as their mean shows. Atoms' moments are Hirshfeld's. Where a molecule has no bound empty level, its LUMO is a state of its box. A d band's centre is taken from 10 eV below the Fermi level to 5 eV above. The dipole is the whole cell's, and is positive where its positive end is on top.", "in_order": [{"state": "the surface before the step", "is": "a minimum", "bonded_neighbours_Å": {"Ti57": "9 Ti at 2.77 to 2.93", "Ti58": "9 Ti at 2.77 to 2.93"}, "loewdin_charges_e": {"Ti57": 0.2, "Ti58": 0.2, "mean of all atoms": 0.18}, "moments_muB": {"cell": 0.58, "Ti57": -1.5, "Ti58": -1.5}, "work_function_eV": 4.06, "d_band_centres_from_the_fermi_level_eV": {"Ti57": 1.01, "Ti58": 1.0}, "cell's_moment_by_method_muB": {"r²SCAN+rVV10": 0.6, "rev-vdW-DF2": 13.9, "RPBE": 1.9}, "dipole_e_Å": 0.01}, {"state": "the arriving gas", "is": "a molecule of N₂H₄", "lengths_Å": {"H67–N65": 1.02}, "stiff_vibrations_per_cm": [1305, 1338, 1673, 1686, 3441, 3453, 3547, 3556], "bonded_neighbours_Å": {"N65": "H68 1.01, H67 1.02, N66 1.43", "H67": "N65 1.02"}, "bader_charges_e": {"N65": -0.69, "H67": 0.33}, "loewdin_charges_e": {"N65": -0.51, "H67": 0.3, "mean of all atoms": 0.04}, "homo_lumo_gap_eV": {"r²SCAN+rVV10": 5.77}}, {"state": "the adsorbed complex", "is": "a minimum off the path, the lowest that was found with the gas whole, which may lie at another site", "energy_eV": -1.41, "lengths_Å": {"H67–N65": 1.02, "N65–Ti57": 2.3, "N66–Ti62": 2.3}, "stiff_vibrations_per_cm": [1370, 1601, 1607, 3340, 3342, 3439, 3444], "bonded_neighbours_Å": {"Ti57": "N65 2.30, 9 Ti at 2.87 to 3.02", "Ti62": "N66 2.30, 9 Ti at 2.86 to 3.05", "N65": "H67 1.02, H68 1.02, N66 1.45, Ti57 2.30", "N66": "H70 1.02, H69 1.02, N65 1.45, Ti62 2.30", "H67": "N65 1.02"}, "loewdin_charges_e": {"Ti57": 0.32, "Ti62": 0.32, "N65": -0.47, "N66": -0.47, "H67": 0.33, "mean of all atoms": 0.17}, "moments_muB": {"cell": 0.93, "Ti57": -1.19, "Ti62": -1.2, "N65": -0.08, "N66": -0.08, "H67": -0.03}, "work_function_eV": 3.07, "dipole_e_Å": 0.66, "other_bonds_since_the_reactants": "Ti57–N65 and Ti62–N66 formed"}, {"state": "the path's start", "is": "a minimum", "energy_eV": -1.32, "lengths_Å": {"H67–N65": 1.05, "H67–Ti57": 2.19, "N65–Ti58": 2.36}, "other_bonds_since_the_reactants": "Ti57–N65 and Ti62–N66 formed"}, {"state": "the saddle", "is": "a saddle", "energy_eV": -1.22, "lengths_Å": {"H67–N65": 1.22, "H67–Ti57": 1.92, "N65–Ti58": 2.29}, "imaginary_wavenumber_per_cm": 901, "stiff_vibrations_per_cm": [1575, 1624, 3324, 3401, 3490], "bonded_neighbours_Å": {"Ti57": "H67 1.92, N65 2.33, 9 Ti at 2.70 to 3.10", "Ti58": "N65 2.29, 9 Ti at 2.80 to 3.06", "N65": "H68 1.02, H67 1.22, N66 1.47, Ti58 2.29, Ti57 2.33", "H67": "N65 1.22, Ti57 1.92"}, "loewdin_charges_e": {"Ti57": 0.14, "Ti58": 0.28, "N65": -0.51, "H67": 0.09, "mean of all atoms": 0.16}, "moments_muB": {"cell": 3.21, "Ti57": -0.28, "Ti58": -1.04, "N65": -0.03, "H67": 0.0}, "work_function_eV": 3.35, "dipole_e_Å": 0.48, "other_bonds_since_the_reactants": "Ti62–N66 formed"}, {"state": "the path's end", "is": "a minimum", "energy_eV": -3.76, "lengths_Å": {"H67–N65": 2.98, "H67–Ti57": 1.98, "N65–Ti58": 2.15}, "stiff_vibrations_per_cm": [1605, 3385, 3399, 3494], "bonded_neighbours_Å": {"Ti57": "H67 1.98, N65 2.15, 9 Ti at 2.80 to 3.01", "Ti58": "N65 2.15, 9 Ti at 2.78 to 2.98", "N65": "H68 1.02, N66 1.46, Ti57 2.15, Ti58 2.15, Ti62 2.52", "H67": "Ti61 1.98, Ti57 1.98, Ti60 1.99"}, "loewdin_charges_e": {"Ti57": 0.4, "Ti58": 0.32, "N65": -0.64, "H67": -0.35, "mean of all atoms": 0.16}, "moments_muB": {"cell": 3.07, "Ti57": -0.74, "Ti58": -0.92, "N65": -0.05, "H67": -0.05}, "work_function_eV": 3.39, "dipole_e_Å": 0.45, "other_bonds_since_the_reactants": "Ti57–N65, Ti60–H67, Ti61–H67, Ti62–N65 and Ti62–N66 formed"}]}, "structures": {"about": "Positions in Å of the reacting groups and the atoms that hold them, with the vacuum along +z. The slab is periodic in its plane, so two bonded atoms may be printed a cell apart. The minima and saddles are r²SCAN+rVV10's.", "the path's start": "Ti57 7.28 0.86 12.79; Ti58 5.85 3.30 13.02; Ti60 8.74 -1.61 13.00; Ti61 10.23 0.84 12.94; Ti62 8.91 3.41 13.14; N65 6.96 2.27 14.82; N66 8.14 3.07 15.21; H67 7.26 1.26 14.95; H68 6.21 2.39 15.51; H69 8.68 2.57 15.91; H70 7.79 3.95 15.61", "the saddle": "Ti57 7.27 0.86 12.81; Ti58 5.88 3.28 13.08; Ti60 8.75 -1.62 13.01; Ti61 10.19 0.84 12.99; Ti62 8.93 3.46 13.10; N65 7.10 2.22 14.69; N66 8.16 3.13 15.16; H67 7.84 1.26 14.59; H68 6.48 1.98 15.47; H69 8.77 2.64 15.83; H70 7.73 3.94 15.59", "the path's end": "Ti57 7.34 0.84 13.04; Ti58 5.87 3.37 13.01; Ti60 8.78 -1.66 13.02; Ti61 10.23 0.82 12.93; Ti62 8.84 3.44 13.14; N65 7.03 2.36 14.51; N66 8.19 2.98 15.16; H67 8.82 0.03 14.07; H68 6.39 2.03 15.23; H69 8.70 2.29 15.70; H70 7.91 3.75 15.75"}, "notes_on_the_results": {"doubts": ["This slab's lowest state is magnetic in r²SCAN+rVV10, and more weakly so in RPBE, which wasn't checked against a measurement.", "An adsorbate that quenches this slab's large moments in r²SCAN+rVV10 pays for that, so it may bind too weakly there."]}, "run_times": ["search for the step's paths with the learned potential PET-MAD and D3(BJ) (70 atoms): 2,231 s on 16 vCPUs (AMD EPYC).", "first guesses at the step's saddles with the learned potential PET-MAD and D3(BJ) (70 atoms): 303 s on 16 vCPUs (AMD EPYC).", "searches for saddles and their ends with a learned potential, and not DFT, 3 runs (70 atoms): 7 to 77 s each on one shared H100.", "turning groups about their bonds, with no energies: 2 s on 4 vCPUs (Intel Xeon).", "relaxations with a learned potential, and not DFT, 2 runs (70 atoms): 14 to 23 s each on one shared H100.", "checks of the proposed structures with the learned potential PET-MAD and D3(BJ), 2 runs (70 atoms): 15 to 101 s each on 8 vCPUs (Intel Xeon).", "r²SCAN+rVV10 relaxation in our DFT code, with the learned potential PET-MAD choosing the steps, 9 runs (64 to 70 atoms): 275 to 978 s each on 32 vCPUs (AMD EPYC, Intel Xeon).", "r²SCAN+rVV10 single point in our DFT code, with a search for lower electronic states, 12 runs (64 to 70 atoms): 234 to 898 s each on 32 vCPUs (AMD EPYC, Intel Xeon).", "r²SCAN+rVV10 relaxation of a molecule in our DFT code, with the learned potential PET-MAD choosing the steps (6 atoms): 12 s on 8 vCPUs (AMD EPYC).", "r²SCAN+rVV10 single point of a molecule in our DFT code, with a search for lower electronic states (6 atoms): 12 s on 8 vCPUs (AMD EPYC).", "r²SCAN+rVV10 search for saddles and their ends in our DFT code, with the learned potential PET-MAD choosing the steps (70 atoms): 14,796 s on 32 vCPUs (Intel Xeon).", "search for the lowest product with the learned potential PET-MAD and D3(BJ) (70 atoms): 388 s on 16 vCPUs (AMD EPYC).", "rev-vdW-DF2 single point of a molecule in our DFT code, with a search for lower electronic states (6 atoms): 9 s on 8 vCPUs (AMD EPYC).", "RPBE single point of a molecule in our DFT code, with a search for lower electronic states (6 atoms): 5 s on 8 vCPUs (AMD EPYC).", "rev-vdW-DF2 single point in our DFT code, with a search for lower electronic states (64 atoms): 643 s on 32 vCPUs (AMD EPYC).", "RPBE single point in our DFT code, with a search for lower electronic states (64 atoms): 239 s on 32 vCPUs (AMD EPYC).", "rev-vdW-DF2 single points on 3 structures in our DFT code, with a search for lower electronic states (70 atoms): 1,886 s on 32 vCPUs (AMD EPYC).", "RPBE single points on 3 structures in our DFT code, with a search for lower electronic states (70 atoms): 3,110 s on 32 vCPUs (Intel Xeon).", "r²SCAN+rVV10 force constants by finite differences in our DFT code, 4 runs (64 to 70 atoms): 1,168 to 1,955 s each on 32 vCPUs (AMD EPYC, Intel Xeon).", "r²SCAN+rVV10 force constants by finite differences in our DFT code (6 atoms): 61 s on 8 vCPUs (AMD EPYC)."]}